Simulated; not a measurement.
{"formula": "CsICl2", "space_group": "R-3m", "property": "Seebeck coefficient against doping and temperature", "of": {"carriers": "holes"}, "method": {"name": "Boltzmann equation at a constant relaxation time, on r²SCAN's bands with spin–orbit coupling and without rVV10", "program": "The DFT code and BoltzTraP2 26.3.1", "known_error": "In our only tests with gaps over 1 eV in r²SCAN, on three oxides and TiCoSb, whose gaps reach 2.2 eV, it fell short of all 14 measured coefficients, typically by a third."}, "notes": ["BoltzTraP2 interpolated the bands from 282 k-points that symmetry leaves distinct, and misses further points near the edges by about 1 meV.", "Each mass is that of one parabolic band with as many holes and the same conductivity or Seebeck coefficient.", "The values without an axis are for grains of all orientations side by side.", "While one sign of carrier conducts, the coefficient depends on how the relaxation time changes with energy, and not on its length. The second set of values has scattering in proportion to the density of states, which in doped crystals missed measurements by more, nearly always falling short, and sometimes had the wrong sign.", "Doping only moves the Fermi level in the static crystal's bands, which is crude at 10²¹ per cm³. Phonon drag and polarons are left out, and whether the crystal can be so doped or so heated isn't calculated.", "The remaining notes are on the crystal's structure and ground state.", "The gap of a halide in r²SCAN+rVV10 is typically 25 to 35% too narrow, by our tests."], "caution": "Some of these results are doubtful; see the notes after them.", "structure": {"cell": {"a": 6.219, "c": 12.279}, "sites": [["Cs", "3a", 0, 0, 0], ["I", "3b", 0, 0, 0.5], ["Cl", "6c", 0, 0, 0.2919]], "relaxed_in": "r²SCAN+rVV10", "starting_structure": "a measured one from the Crystallography Open Database"}, "values": {"net_doping_per_cm3": [1e+18, 1e+19, 1e+20, 1e+21], "seebeck_coefficient_microvolt_per_K": {"300 K": [685, 488, 296, 124], "600 K": [765, 566, 369, 173], "900 K": [796, 598, 399, 200]}, "seebeck_coefficient_with_scattering_by_density_of_states_microvolt_per_K": {"300 K": [590, 393, 208, 95], "600 K": [716, 518, 323, 150], "900 K": [772, 574, 377, 189]}, "seebeck_coefficient_by_axis_microvolt_per_K": {"a": {"300 K": [707, 509, 316, 132], "600 K": [775, 576, 378, 180], "900 K": [803, 604, 406, 206]}, "c": {"300 K": [673, 476, 285, 119], "600 K": [758, 560, 362, 169], "900 K": [791, 592, 394, 196]}}, "conductivity_over_relaxation_time_1e18_per_ohm_m_s": {"300 K": [0.012, 0.12, 1.2, 12], "600 K": [0.011, 0.11, 1.1, 10], "900 K": [0.0096, 0.096, 0.95, 9.1]}, "conductivity_over_relaxation_time_by_axis_1e18_per_ohm_m_s": {"a": {"300 K": [0.0067, 0.067, 0.68, 7.1], "600 K": [0.0066, 0.066, 0.66, 6.5], "900 K": [0.0061, 0.061, 0.6, 5.8]}, "c": {"300 K": [0.024, 0.24, 2.3, 20], "600 K": [0.019, 0.19, 1.9, 18], "900 K": [0.017, 0.17, 1.6, 15]}}, "fermi_level_below_the_valence_band_top_eV": {"300 K": [-0.13, -0.07, -0.01, 0.08], "600 K": [-0.33, -0.21, -0.09, 0.05], "900 K": [-0.55, -0.37, -0.19, 0.01]}, "conductivity_mass_in_electron_masses": {"300 K": [2.3, 2.3, 2.3, 2.4], "600 K": [2.6, 2.6, 2.6, 2.8], "900 K": [2.9, 2.9, 3.0, 3.1]}, "seebeck_mass_in_electron_masses": {"300 K": [4.4, 4.4, 4.6, 4.7], "600 K": [4.1, 4.1, 4.1, 3.8], "900 K": [3.5, 3.5, 3.4, 3.2]}, "highest_power_factor_over_relaxation_time_1e10_W_per_m_K2_s": {"300 K": 19, "600 K": 31, "900 K": 36}, "doping_at_that_power_factor_per_cm3": {"300 K": 7e+20, "600 K": 9e+20, "900 K": 1e+21}, "seebeck_coefficient_at_that_power_factor_microvolt_per_K": {"300 K": 152, "600 K": 180, "900 K": 200}, "gap_of_these_bands_eV": 2.39}, "ground_state": {"method": "r²SCAN+rVV10", "program": "dft", "energy_above_hull_meV_per_atom": 0, "magnetic_order": "none"}, "notes_on_the_results": {"notes": ["The bands have a gap of 2.39 eV, against a gap of 2.48 eV without spin–orbit coupling.", "Within 0.3 eV of their top, the valence bands have maxima at the zone-boundary point k = (0, 0, 1.5) (one valley). Here k is in the reciprocal axes of the conventional cell. Valleys with a barrier of under 15 meV between them count as one.", "The highest power factor is sought among the dopings of 10¹⁷ to 10²¹ per cm³ that give the coefficient the carriers' own sign, and leave the Fermi level within 0.5 eV of the gap. At 900 K it is still rising at one of those limits."]}, "run_times": {"this_property": ["r²SCAN single point, 2 runs (4 atoms): 6 s (80 k-points) and 8 s (7×7×7 k-mesh) on 4 vCPUs (AMD EPYC).", "r²SCAN single point with band energies, 3 runs (4 atoms, 80 k-points): from 5 s (bands at 12 k-points) to 8 s (bands at 71 k-points) on 4 vCPUs (AMD EPYC), summing to 19 s.", "r²SCAN+SOC single point with band energies, 2 runs (4 atoms, 80 k-points): 16 s (bands at 56 k-points) and 20 s (bands at 44 k-points) on 4 vCPUs.", "r²SCAN+SOC single point with band energies (4 atoms, 80 k-points, bands at 222 k-points): 13 s on 16 vCPUs (AMD EPYC).", "BoltzTraP2, band interpolation and Boltzmann transport (4 atoms, 3 bands, 282 irreducible k-points): 6 s on 4 vCPUs (AMD EPYC).", "BoltzTraP2, band interpolation and search for valleys (4 atoms, 3 bands, 282 irreducible k-points): 4 s on 4 vCPUs (AMD EPYC).", "Together these used 8.7 vCPU-minutes."]}}